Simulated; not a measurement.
{"formula": "CaSnP4O12", "space_group": "C2/c", "property": "refractive index and optical absorption", "method": {"name": "r²SCAN by independent particles, moved to HSE06's gap, without excitons, local fields, phonons or spin–orbit coupling", "program": "dft", "known_error": "In our tests on 54 crystals with direct gaps over 1.2 eV, it missed the refractive index measured below the gap by 3% on average, while Abbe numbers were about a quarter too high, and absorption near the edge was often only half the measured."}, "notes": ["Coordinates of k are in the reciprocal axes of the conventional cell.", "The remaining notes are on the crystal's structure and ground state.", "The gap in r²SCAN is typically 20 to 30% too narrow, by our tests.", "With spin–orbit coupling a gap in r²SCAN is usually too narrow, so it needn't be nearer the real one than the gap without."], "caution": "Some of these results are doubtful; see the notes after them.", "structure": {"cell": {"a": 12.966, "b": 8.77, "c": 11.066, "beta": 120.53}, "sites": [["Ca", "4e", 0, 0.5278, 0.25], ["Sn", "4c", 0.25, 0.25, 0], ["P", "8f", 0.005, 0.231, 0.4781], ["P", "8f", 0.184, 0.0058, 0.6799], ["O", "8f", 0.0322, 0.2687, 0.9165], ["O", "8f", 0.0429, 0.3562, 0.4205], ["O", "8f", 0.1021, 0.1424, 0.1523], ["O", "8f", 0.1069, 0.1029, 0.5395], ["O", "8f", 0.2065, 0.4555, 0.8232], ["O", "8f", 0.1995, 0.0849, 0.8058]], "relaxed_in": "r²SCAN", "starting_structure": "a calculated one from the Materials Project"}, "values": {"refractive_index_at_long_wavelengths": 1.64, "electronic_permittivity": 2.7, "refractive_index_at_589_nm": 1.67, "refractive_index_at_589_nm_by_polarisation": {"at 59° from a": 1.65, "along b": 1.66, "at 28° from c": 1.69}, "birefringence_at_long_wavelengths": 0.039, "birefringence_at_589_nm": 0.043, "abbe_number": 38, "onset_of_direct_absorption_at_1_per_μm_eV": 5.49, "onset_above_band_gap_eV": 0.06, "onset_of_direct_absorption_at_10_per_μm_eV": 5.54, "direct_absorption_at_589_nm_per_μm": 0, "efficiency_of_an_ideal_solar_cell_0.5_μm_thick_by_direct_absorption_percent": 0.0}, "ground_state": {"method": "r²SCAN", "program": "dft", "energy_above_hull_meV_per_atom": 56, "magnetic_order": "none"}, "notes_on_the_results": {"notes": ["Every transition is moved up by 0.80 eV, which makes the least direct gap 5.49 eV, as in HSE06. The band gap in HSE06 is 5.43 eV, and without phonons nothing is absorbed between the two.", "The transition across r²SCAN's least direct gap, at the zone-boundary point k = (1, 0, 0), is allowed: its Kane energy 2|p|²/m is 1.2 eV, as a mean over polarisations. Another strong transition lies only 0.05 eV higher, and isn't counted.", "The polarisations' onsets lie close together: their spread, from where one reaches 1 per μm to where all do, is 0.05 eV.", "Up to 12 eV, the mean ε₂, smoothed, has peaks of 3.4 at 5.8 eV, 1.4 at 8.0 eV, 1.9 at 8.7 eV and 3.0 at 10.9 eV.", "Spin–orbit coupling, which is left out, narrows the least direct gap by 0.18 eV, and may move the onsets by as much.", "The onsets share the error of HSE06's gap. In our tests on crystals other than halides to which it gave 4 to 6 eV, HSE06 missed 14 measured band gaps by 0.4 eV on average, nearly always too narrow, and 28 edges of absorption by as much, either way.", "The remaining notes are on the crystal's structure and ground state.", "The crystal's relaxation moved far from the starting structure."]}, "run_times": {"this_property": ["HSE06 single point with band energies (36 atoms, 15 k-points, bands at 4 k-points): 2.8 min on 16 vCPUs (AMD EPYC).", "r²SCAN single point with independent-particle optics, 2 runs (36 atoms, 45 k-points): 28 s (1 k-point for the optics, 80 empty bands) and 5.1 min (123 empty bands) on 16 vCPUs (AMD EPYC).", "Together these used 2.2 vCPU-hours."]}}